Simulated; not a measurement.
{"material": "amorphous Ga₇Te₇₅Se₁₈", "family": "infrared chalcogenide glasses", "design": {"base": "Te", "second": "Se", "second_percent": 18, "third": "Ga", "third_percent": 7, "fourth": null, "fourth_percent": 0}, "nominal_atomic_percent": {"Ga": 7.0, "Se": 18.0, "Te": 75.0}, "method": "One cell of this glass, which learned potentials quenched from the melt and DFT then relaxed. One cell's values scatter about the glass's. The melts were cooled under a load, which was chosen to bring six trial glasses near their measured densities. So fast a quench leaves more disorder than a real glass has, and the composition may really crystallise or unmix. VASP then calculated the cells in r²SCAN+rVV10 at one k-point, without spin. A cell counts as relaxed if no force is over 0.15 eV/Å. A learned potential proposes how the ions follow a strain or a field, and directions in which it slides are pinned. That can leave one cell's modulus a fifth too high. The moduli are Voigt's averages, an upper bound. Neighbours are counted within 0.4 Å of the sum of their covalent radii but not across four-membered rings, and their means are over the atoms. The mean bond length averages each kind of bond's median. The formation energy is from the elements' crystals and molecules, whose runs had their own cutoff and k-meshes, with no correction. The electrons' responses are plain r²SCAN's. The spectrum is of independent electrons on a finer mesh, with the empty bands raised by HSE06's shift. Tauc's line is fitted where α is 100,000 to 400,000 per cm. The index is at 1550 nm, from that spectrum alone. The index leaves out the defects' absorption, below the Tauc gap or under 0.25 eV in r²SCAN. A nearly gapless cell's index can be a fifth from the others'.", "check_against_measurements": {"summary": "Against measurements on chalcogenide films and glasses, this method's mean error, and its root-mean-square error in a change, were: density 3% low and 4% (32 cases, and 1 with no value); Young's modulus 14% low and 20% (32 cases); index 7% high and 11% (18 cases); dielectric constant κ 4% high and 24% (8 cases, and 2 with no value); Tauc gap 22% low and 29% (27 cases). Over amorphous materials of all sorts, they were 1% high and 2% for 50 bond lengths, and 1% high and 13% for 53 coordination numbers. Between like materials the Tauc gap did no better than predicting no change. There were too few cases to judge dielectric constant κ. No formation energy or thermal conductivity was compared.", "properties": {"density": {"bar": "met", "least_change_taken_as_resolved": "10%"}, "Young's modulus": {"bar": "missed, with an error in a change of 20%, against a bar of 13% and 44% for predicting no change", "least_change_taken_as_resolved": "22%"}, "refractive index": {"bar": "missed, with an error in a change of 11%, against a bar of 3.5% and 22% for predicting no change", "least_change_taken_as_resolved": "13%"}, "mean bond length": {"bar": "missed, with an error in a change of 2.7% among films, against a bar of 2% and 22% for predicting no change", "least_change_taken_as_resolved": "4%"}, "mean coordination number": {"bar": "missed, with an error in a change of 13% (15% among films), against a bar of 10% and 69% for predicting no change", "least_change_taken_as_resolved": "17%"}}, "failed": {"Tauc gap, between like materials": "an error in a change of 29%, against a bar of 9% and 24% for predicting no change"}}, "atoms_in_the_cell": {"Ga": 8, "Se": 18, "Te": 76}, "density_g_per_cm3": 5.465, "youngs_modulus_gpa": 19.947, "mean_coordination": 2.431, "mean_bond_length_angstrom": 2.729, "formation_energy_ev_per_atom": -0.006, "bulk_modulus_gpa": 16.833, "shear_modulus_gpa": 7.657, "failures": [], "structure_from_the_learned_potential": {"cubic_cell_side_angstrom": 15.031, "positions_angstrom": {"Ga": [[7.151, 0.44, 11.494], [6.4, 2.82, 8.563], [8.643, 14.981, 8.162], [13.895, 14.767, 3.214], [14.629, 1.485, 6.247], [2.716, 2.459, 7.489], [3.808, 1.924, 11.127], [9.824, 2.765, 10.189]], "Se": [[4.466, 1.341, 8.806], [10.683, 0.81, 9.109], [1.665, 0.716, 11.296], [10.216, 4.691, 8.842], [11.933, 1.619, 0.556], [0.763, 1.322, 8.3], [2.666, 4.871, 7.634], [14.731, 14.281, 5.367], [7.472, 2.783, 10.8], [7.904, 1.902, 6.934], [4.022, 4.405, 1.84], [7.65, 3.853, 2.703], [7.208, 13.908, 9.725], [5.11, 0.747, 12.734], [4.776, 7.855, 11.407], [3.158, 2.227, 5.134], [12.374, 2.43, 6.545], [3.952, 4.334, 11.154]], "Te": [[10.96, 8.067, 4.945], [8.483, 6.199, 9.913], [8.339, 8.294, 6.932], [0.007, 4.382, 12.745], [1.709, 6.265, 14.096], [11.026, 5.912, 1.049], [12.943, 7.078, 3.173], [7.876, 14.11, 4.126], [2.433, 11.776, 1.847], [0.115, 12.032, 10.096], [4.369, 11.431, 4.992], [5.857, 9.869, 1.447], [8.062, 5.655, 6.091], [14.252, 10.296, 5.127], [10.873, 9.205, 10.046], [14.047, 8.379, 12.14], [3.949, 6.602, 4.179], [9.836, 7.281, 12.159], [5.047, 9.982, 9.257], [11.67, 12.655, 0.009], [5.24, 3.387, 14.919], [10.892, 13.247, 10.664], [7.196, 9.396, 4.554], [7.826, 9.9, 10.018], [1.449, 4.308, 1.265], [5.788, 13.472, 0.455], [13.86, 4.358, 8.706], [9.058, 12.836, 6.593], [3.446, 14.033, 4.547], [1.16, 6.636, 4.289], [4.585, 8.348, 6.187], [1.661, 8.901, 8.109], [11.065, 3.192, 12.49], [13.214, 11.231, 1.862], [2.186, 10.003, 14.363], [13.976, 8.705, 9.06], [6.56, 0.676, 1.882], [5.373, 5.524, 13.062], [8.951, 14.798, 13.302], [1.061, 11.297, 6.894], [13.409, 2.033, 11.604], [1.315, 4.947, 9.864], [7.255, 7.479, 0.304], [11.707, 10.98, 12.027], [11.609, 13.372, 3.177], [2.529, 13.979, 12.95], [8.888, 5.262, 14.163], [11.067, 8.543, 0.042], [5.827, 0.311, 5.532], [5.301, 12.281, 7.48], [0.78, 3.204, 4.671], [3.947, 12.031, 11.052], [12.883, 4.702, 4.821], [12.604, 5.915, 12.25], [8.441, 1.78, 0.023], [7.357, 6.399, 3.121], [5.691, 5.166, 7.585], [9.763, 10.078, 3.44], [13.372, 13.977, 9.44], [2.297, 8.21, 11.867], [8.026, 11.905, 0.84], [7.924, 11.121, 12.603], [13.839, 8.793, 15.012], [10.237, 3.87, 3.451], [1.666, 2.2, 14.509], [1.19, 9.276, 3.273], [11.811, 13.439, 6.063], [13.023, 0.031, 13.946], [13.241, 6.657, 7.265], [10.771, 1.352, 4.792], [5.175, 10.917, 13.314], [13.823, 2.144, 2.292], [0.602, 13.779, 1.29], [3.349, 8.228, 1.265], [0.075, 12.526, 12.836], [2.679, 0.624, 1.607]]}}, "structure_relaxed_by_dft": {"cubic_cell_side_angstrom": 15.252, "positions_angstrom": {"Ga": [[7.355, 0.446, 11.692], [6.621, 2.73, 8.902], [8.86, 0.104, 8.288], [14.198, 15.086, 3.391], [15.035, 1.689, 6.34], [3.011, 2.515, 7.545], [3.987, 1.988, 11.292], [10.131, 2.812, 10.316]], "Se": [[4.647, 1.336, 8.97], [10.948, 0.888, 9.164], [1.85, 0.792, 11.431], [10.599, 4.656, 8.88], [11.983, 1.618, 0.954], [0.998, 1.55, 8.38], [3.305, 4.989, 7.625], [15.154, 14.699, 5.507], [7.776, 2.816, 11.064], [8.09, 2.131, 7.135], [4.014, 4.522, 1.861], [7.899, 3.699, 2.862], [7.441, 14.228, 9.836], [5.288, 0.786, 12.884], [4.619, 8.092, 11.32], [3.351, 2.276, 5.138], [12.795, 2.696, 6.594], [4.108, 4.402, 11.408]], "Te": [[11.035, 8.265, 4.954], [8.939, 6.306, 9.8], [8.137, 8.217, 6.924], [0.103, 4.357, 12.537], [1.718, 6.327, 14.334], [11.289, 5.907, 1.133], [13.129, 7.419, 3.257], [8.077, 14.517, 4.176], [2.248, 11.788, 2.243], [0.148, 12.409, 10.264], [4.491, 11.724, 5.188], [5.827, 9.508, 1.029], [7.447, 5.61, 6.396], [14.376, 10.749, 5.123], [10.903, 9.197, 10.386], [14.099, 8.461, 12.342], [3.819, 6.906, 4.127], [10.055, 7.216, 12.342], [5.02, 10.133, 9.344], [11.451, 12.855, 0.102], [5.352, 3.556, 15.222], [11.049, 13.44, 10.724], [6.939, 9.388, 4.68], [7.86, 9.918, 10.043], [1.427, 4.353, 1.188], [5.884, 13.4, 0.251], [14.458, 4.616, 8.553], [9.314, 13.252, 6.681], [3.9, 14.347, 4.437], [1.12, 6.521, 4.332], [4.361, 8.488, 6.304], [1.527, 8.982, 7.979], [11.425, 2.998, 12.612], [13.109, 11.569, 1.953], [2.071, 10.16, 14.291], [14.241, 8.878, 9.26], [6.453, 0.365, 1.877], [5.618, 5.621, 13.424], [9.048, 14.912, 13.548], [1.076, 11.47, 6.915], [13.863, 1.988, 11.736], [1.512, 5.052, 10.054], [7.538, 7.062, 0.199], [11.742, 11.196, 12.151], [11.821, 13.828, 3.436], [2.741, 14.225, 13.029], [9.317, 4.95, 14.547], [11.069, 8.528, 0.003], [6.088, 0.435, 5.717], [5.408, 12.527, 7.644], [1.074, 3.355, 4.683], [3.972, 12.279, 11.062], [13.203, 5.014, 4.866], [12.851, 5.904, 12.357], [8.432, 1.553, 0.15], [7.189, 6.091, 2.936], [5.664, 5.278, 8.666], [9.574, 10.256, 3.675], [13.586, 14.374, 9.702], [2.192, 8.418, 11.961], [7.839, 11.603, 1.163], [7.912, 11.251, 12.497], [13.756, 9.089, 15.188], [10.524, 4.115, 3.752], [1.695, 2.193, 14.695], [0.701, 9.574, 3.139], [12.085, 13.745, 6.251], [12.894, 15.12, 14.566], [13.373, 6.937, 7.439], [11.013, 1.6, 5.035], [5.233, 10.973, 13.298], [14.049, 2.212, 2.397], [0.366, 13.798, 1.416], [3.045, 8.216, 0.849], [0.237, 12.868, 12.991], [2.509, 0.487, 1.498]]}}, "run_times": ["melt and quench on a learned NEP in LAMMPS, and an anneal on PET-MAD-S 1.6, 6 runs (98 to 102 atoms): 609 to 821 s each on 4 vCPUs (Intel Xeon).", "r²SCAN+rVV10 relaxation in VASP, 6 runs (98 to 102 atoms): 1,202 to 2,965 s each on 16 vCPUs (AMD EPYC, Intel Xeon).", "r²SCAN response to a field in VASP, with no result, 3 runs: 128 to 220 s each on 16 vCPUs (AMD EPYC).", "r²SCAN+rVV10 elastic constants in VASP, 4 runs (98 to 102 atoms): 1,267 to 1,868 s each on 16 vCPUs (AMD EPYC).", "HSE06 levels in VASP, 4 runs (98 to 102 atoms): 234 to 410 s each on 16 vCPUs (AMD EPYC).", "r²SCAN optical spectrum in VASP, 4 runs (98 to 102 atoms): 587 to 861 s each on 16 vCPUs (AMD EPYC, Intel Xeon).", "r²SCAN response to a field in VASP (98 atoms): 9,289 s on 16 vCPUs (AMD EPYC).", "r²SCAN+rVV10 elastic constants in VASP, with no result, 2 runs: 343 to 347 s each on 16 vCPUs (AMD EPYC)."]}